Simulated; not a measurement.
{"formula": "HfTiIn2", "space_group": "P4/mmm", "property": "magnetic ground state among collinear orders", "method": {"name": "r²SCAN", "program": "dft", "known_error": "On metals with no moment on V to Ni or in an f shell in our tests, it told rightly whether a magnet has a net moment or is an antiferromagnet in 4 of 7, gave moments to 7 of 18 that have no magnetic order, and made weak magnets' moments several times too large. Its competing phases and elements may have used any of our builds. Put on one zero, their energies agreed within 0.13 meV per atom in nine of ten, but about one magnetic run in fifty ended in another state."}, "notes": ["The moments are spins alone, and a site's is that within a sphere whose radius is about 0.4 of its atom's shortest bond.", "The values with spin–orbit coupling rest on a further run, with no atom moved and the spins started along c. All the others leave it out."], "caution": "Some of these results are doubtful; see the notes after them.", "values": {"magnetic_order": "antiferromagnetic", "kind_of_order_is_decided_in_this_method": true, "net_moment_μB_per_formula_unit": 0.0, "site_moments_μB": {"Ti": [0.87, -0.87]}, "with_spin_orbit": {"sizes_of_spin_moments_μB": {"Ti": 0.86}}, "without_it_on_the_same_k_points": {"sizes_of_spin_moments_μB": {"Ti": 0.86}}, "list_of_orders": [{"order": "the ground state's order (spins opposed in half of the Ti–Ti pairs at 4.30 Å and all at 4.36 Å)", "energy_meV_per_magnetic_atom": -34}, {"order": "spins opposed in none of the Ti–Ti pairs at 4.30 Å and all at 4.36 Å (0.6 μB on Ti)", "energy_meV_per_magnetic_atom": -13.1}, {"order": "spins opposed in all of the Ti–Ti pairs at 4.30 Å and all at 4.36 Å (0.6 μB on Ti)", "energy_meV_per_magnetic_atom": -9.6}, {"order": "no moments", "energy_meV_per_magnetic_atom": 0}]}, "structure": {"cell": {"a": 4.306, "c": 4.377}, "sites": [["Hf", "1a", 0, 0, 0], ["Ti", "1c", 0.5, 0.5, 0], ["In", "2e", 0, 0.5, 0.5]], "relaxed_in": "r²SCAN", "starting_structure": "a calculated one from the Alexandria database"}, "ground_state": {"method": "r²SCAN", "program": "dft", "energy_above_hull_meV_per_atom": 0}, "notes_on_the_results": {"notes": ["By their coarse meshes of k-points, the list's energies can be several meV off.", "Spins are opposed in half of the Ti–Ti pairs at 4.31 Å and in all at 4.38 Å. The spins form alternating (101) layers, 3.1 Å apart. Only some starts reach its moments, and DFT often gives such a metal moments that the real one lacks, so this one's may not be real.", "This is the lowest state found from nine collinear starts. The list's distances and energies, per Ti, are from rougher runs with fewer k-points, on the structure relaxed from parallel spins. With the two compared states relaxed and with the full k-points, this state lies 36 meV per Ti below the state without moments.", "In its magnetic order, a distortion strains the crystal by up to 0.2%, which is averaged out in the structure that is given."]}}